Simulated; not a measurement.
{"formula": "BaCr2O7", "space_group": "C2/c", "property": "surface energy and band edges", "of": {"face": "(0 1 0)", "terminations": ["2 O, with 4 O at 0.17 Å, 2 O at 0.66 Å and 2 Cr at 0.96 Å beneath it as cut", "2 O, with 2 O at 0.37 Å and Cr2O2 at 1.38 Å beneath it as cut"]}, "method": {"name": "r²SCAN on a slab, with HSE06 for the band edges that are marked so", "program": "dft", "known_error": "In our tests on ten faces, ionisation energies were on average 0.4 eV off in HSE06 and 0.8 in r²SCAN, and up to 1.1 and 1.7 too low (MgO), and seven faces' affinities 0.3 and 0.4 eV off on average, and up to 0.9 and 1.2; the surface energy is untested."}, "notes": ["The band edges are the crystal's own, and leave out the face's states in the gap, which either side may hold.", "The cut isn't flat, but goes round some atoms.", "The cut breaks 11.6 Ba–O (2.71 to 3.25 Å) bonds per nm², for the two new faces together.", "The slab's two sides differ, so its energy and stress are their means, and any pair of numbers is in the order of the terminations.", "The slab is bare and stoichiometric. A learned potential (PET-OMat) chose its cut and starting positions, from which r²SCAN relaxed it, with its middle held. A reconstruction may have been missed.", "The remaining notes are on the crystal's structure and ground state.", "In a chromate or an alkali metal's vanadate, the gap in r²SCAN can be too wide, as four were by 15 to 23% in our tests."], "structure": {"cell": {"a": 16.26, "b": 16.597, "c": 9.522, "beta": 92.77}, "sites": [["Ba", "4e", 0, 0.0378, 0.25], ["Ba", "4e", 0, 0.4572, 0.25], ["Ba", "8f", 0.2055, 0.2557, 0.2148], ["Cr", "8f", 0.0635, 0.1908, 0.9395], ["Cr", "8f", 0.082, 0.3264, 0.5402], ["Cr", "8f", 0.1712, 0.0796, 0.5009], ["Cr", "8f", 0.1935, 0.4416, 0.9935], ["O", "8f", 0.0257, 0.2465, 0.6073], ["O", "8f", 0.0414, 0.4119, 0.5783], ["O", "8f", 0.0607, 0.1692, 0.1049], ["O", "8f", 0.0653, 0.1107, 0.8476], ["O", "8f", 0.0806, 0.3199, 0.37], ["O", "8f", 0.0961, 0.0227, 0.545], ["O", "8f", 0.1366, 0.1375, 0.3748], ["O", "8f", 0.1372, 0.4021, 0.1121], ["O", "8f", 0.1382, 0.4768, 0.8647], ["O", "8f", 0.1447, 0.245, 0.9197], ["O", "8f", 0.1742, 0.3179, 0.6052], ["O", "8f", 0.2087, 0.1291, 0.633], ["O", "8f", 0.2439, 0.1249, 0.0603], ["O", "8f", 0.2473, 0.0195, 0.4298]], "relaxed_in": "r²SCAN", "starting_structure": "a measured one from the Crystallography Open Database", "slab": {"atoms": 240, "thickness_A": 24.9, "surface_cell": {"a": 9.52, "b": 16.26, "gamma": 87.2}}}, "values": {"mean_surface_energy_J_per_m2": 0.32, "ionisation_energy_eV": [8.87, 8.58], "electron_affinity_eV": [5.94, 5.65], "ionisation_energy_hse06_eV": [9.63, 9.33], "electron_affinity_hse06_eV": [5.56, 5.26], "filled_surface_states_above_valence_top_eV": 0.69, "mean_tensile_surface_stress_averaged_over_directions_N_per_m": 0.3, "outer_atoms_move_out_from_slab_middle_A": [{"O": -0.15}, {"O": -0.18}]}, "ground_state": {"method": "r²SCAN", "program": "dft", "energy_above_hull_meV_per_atom": 0, "magnetic_order": "none"}, "run_times": {"this_property": ["The learned potential PET-OMat, first guess at the structure, which DFT may not use (80 atoms): 13 s on 4 vCPUs (Intel Xeon).", "The learned potential PET-OMat, screening and relaxations of candidate slabs, 6 runs: from 8 s (at most 128 atoms) to 18 min (at most 200 atoms, 9 faces) on 16 vCPUs, summing to 36 min.", "r²SCAN relaxation in a fixed cell, 4 runs (cell with vacuum): from 81 s (160 atoms, 2 k-points, 7 steps) to 7.9 min (160 atoms, 4 k-points, 12 steps) on 16 vCPUs, summing to 15 min.", "r²SCAN single point, 9 runs: from 17 s (80 atoms, 12 k-points) to 7.0 min (240 atoms, 6 k-points, cell with vacuum) on 16 vCPUs (Intel Xeon), summing to 20 min.", "r²SCAN single point with band energies, 2 runs: 8 s (80 atoms, 8 k-points, bands at 1 k-point) and 14 min (240 atoms, 6 k-points, bands at 14 k-points, cell with vacuum) on 16 vCPUs.", "HSE06 single point with band energies (80 atoms, 4 k-points, bands at 3 k-points): 82 s on 32 vCPUs (Intel Xeon).", "HSE06 single point (160 atoms, 2 k-points, cell with vacuum): 8.1 min on 16 vCPUs (Intel Xeon).", "Together these used 26 vCPU-hours.", "These runs were for 3 cuts of its faces together."]}}